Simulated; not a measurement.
{"formula": "K3MnCrO8", "space_group": "R3m", "property": "point defect", "of": {"defect": "interstitial H"}, "method": {"name": "r²SCAN supercell at one k-point, searched from several starting structures in PBEsol, corrected for its size, and set against HSE06's band edges", "program": "VASP 6.6.1, with our DFT code for the band edges and the permittivity, and pydefect 0.10.1 for the correction"}, "notes": ["Charges from +1 to −1 were calculated, in a supercell of 52 atoms whose images lie 9.7 Å apart. There, at one mean-value k-point, away from Γ, VASP relaxed twelve defect structures with PBEsol, and then, with r²SCAN, the best at each charge that the defect held. A relaxation stops, often at its first step in the second functional, once it is predicted to gain under 4 meV more in the first or 8 meV in the second, and that gain is counted. One that runs out of steps may have up to 50 meV left. The size correction (after Kumagai and Oba) uses a static permittivity of 5.7 to 8.5 by axis.", "Only its likeliest places were calculated, so a lower one may have been missed. Only the nearest neighbours are listed, so longer bonds may be left out."], "caution": "Some of these results are doubtful; see the notes after them.", "structure": {"cell": {"a": 5.755, "c": 21.16}, "sites": [["K", "3a", 0, 0, 0], ["K", "3a", 0, 0, 0.1935], ["K", "3a", 0, 0, 0.4054], ["Mn", "3a", 0, 0, 0.6066], ["Cr", "3a", 0, 0, 0.7921], ["O", "3a", 0, 0, 0.5316], ["O", "3a", 0, 0, 0.8696], ["O", "9b", 0.1547, 0.8453, 0.7653], ["O", "9b", 0.1821, 0.8179, 0.2984]], "relaxed_in": "r²SCAN", "starting_structure": "a calculated one from the Materials Project"}, "values": {"host_band_gap_eV": 2.05, "stable_charges": [1, 0], "further_charges_may_be_stable": true, "transition_levels": [{"charges": "+1/0", "above_valence_band_eV": 0.78, "below_conduction_band_eV": 1.27, "kind": "electron localised at the defect"}], "formation_energy_with_fermi_level_at_valence_band_top_eV": {"+1": -1.04, "0": -0.26}, "formation_energy_with_fermi_level_in_mid_gap_eV": -0.26, "growth_for_these_energies": {"chemical_potentials_from_elements_at_0_K_eV": {"H": -1.57}, "in_equilibrium_with": ["the phases into which the crystal would decompose, in its place", "solid H₂O from the Materials Project"]}, "unpaired_electrons": {"+1": 0, "0": 1}, "capture_of_a_carrier": {"charge_before": 0, "captures": "hole", "zero_phonon_line_eV": 0.78, "relaxation_energy_eV": 0.69, "mean_phonon_energy_meV": 78, "huang_rhys_factor": 8.8, "classical_barrier_to_nonradiative_capture_eV": 0.0, "emission_peak_if_radiative_eV": null, "emission_width_at_300_K_eV": null}}, "ground_state": {"method": "r²SCAN", "program": "our DFT code", "energy_above_hull_meV_per_atom": 8, "magnetic_order": "none"}, "notes_on_the_results": {"notes": ["Its formation energy is below zero at every Fermi level, so either the crystal takes up this defect in bulk, or a competing phase that would limit it isn't listed.", "Aligned by the mean electrostatic potential, HSE06's valence-band top lies 0.64 eV below r²SCAN's, and its conduction-band bottom 0.37 eV above r²SCAN's, whose gap is 1.04 eV with the supercell's settings. Unless it is said below, a deep level stays put while those edges move, so its depth changes by that edge's shift.", "At the level (+1/0) the electron is localised on a single Mn (one with 4 O neighbours). Its energy is taken from the orbital that it fills, in the distorted cell with that orbital empty, since r²SCAN would spread it out, and moves with the conduction-band bottom from r²SCAN to HSE06. It isn't known whether the defect can turn negative, since no starting structure put a second electron into the first one's distortion.", "At a charge of +1, it has 1 O at 1.06 Å. At a charge of 0 the defect has the localised electron. 59% of its orbital is on one Mn, with 38% in all on four O nearby. The Mn's 4 bonds to O, of 1.60 Å, lengthen by 0.03 Å. Farther out, two K at 3.65 Å move most, by 0.16 Å inwards.", "By these energies the crystal can't form from O₂ at 1000 K and 1 bar (−1.10 eV for O), so, of the growths that its competing phases allow, the one that needs the least of that gas is taken, whether or not it is the best. These energies put the crystal 6 meV per atom above its competing phases of other formulas, which is within the functional's error, so it is taken as level with them, which narrows the chemical potentials' range or fixes them. From H₂ gas at 1000 K and 1 bar, whatever else that would form, H⁺ costs −1.90 eV with the Fermi level at the valence-band top.", "At a charge of 0 the defect can capture a hole from the valence-band top, which frees 0.78 eV. The atoms then move, by 2.8 amu^½ Å in mass-weighted distance, and give 0.69 eV to phonons, so the emission peaks at 0.10 eV. Of that relaxation, 0.36 eV is the correction for the cell's size, mostly for the ions' polarisation beyond it. The motion and its forces are only those within the cell. By the forces that set off that motion, the phonons' mean energy is 78 meV, and so the Huang–Rhys factor is 8.8. That makes the band 0.55 eV wide at half its height in the cold, and 0.57 eV at 300 K. The two states' parabolas cross 0.00 eV up, which is the classical barrier to capture without light. Any error in HSE06's gap passes into these energies. Stiff modes rule the phonons' mean energy, so the Huang–Rhys factor is a lower bound. By these energies so much of what the capture frees goes to phonons that it would hardly give light, so its peak and width are only for information. The hole is taken from its band's edge, though by this method it first traps itself in this crystal, by 0.41 eV, which would lower the zero-phonon line by as much. In our tests in GaN, this method's emission peaks were 0.15 to 0.9 eV too low.", "By this method an electron also traps itself in the perfect crystal, by 0.61 eV, so no more than the rest of its depth binds it to the defect.", "Steam and hydrogen's other gaseous compounds are counted only as solids at 0 K, so in a crystal that hydrogen reduces easily the true formation energy is higher. With the Fermi level less than 1.04 eV above the valence-band top its energy is below zero, so it would form until it had pushed the Fermi level back.", "The remaining notes are on the crystal's structure and ground state.", "At its size, the gap in r²SCAN is typically 20 to 40% too narrow, by our tests, and can be under half the real one."], "on_the_method": {"known_error": "This sort of defect wasn't checked systematically, but donors' levels deeper than 0.1 eV were 0.4 eV from measured ones on average, and anion vacancies' 0.6 eV; formation energies were 0.5 eV off for Schottky and Frenkel pairs, nearly all in halides, and a like calculation of neutral oxygen vacancies was 0.8 eV off."}}, "run_times": {"this_property": ["Our DFT code, r²SCAN single point (13 atoms, 4×4×4 k-mesh): 12 s on 4 vCPUs (Intel Xeon).", "Our DFT code, HSE06 single point with band energies (13 atoms, 108 k-points, bands at 2 k-points): 93 s on 16 vCPUs (Intel Xeon).", "Our DFT code, r²SCAN single point with band energies (13 atoms, 108 k-points, bands at 4 k-points): 18 s on 4 vCPUs (Intel Xeon).", "Our DFT code, r²SCAN DFPT Γ-point phonons, permittivity and Born charges with their ground state (13 atoms, 128 k-points, further k-points of its own for the field's response): 52 s on 16 vCPUs (AMD EPYC).", "pydefect, finite-size charge corrections, 20 runs: 2 to 3 s each on 4 vCPUs, summing to 41 s.", "Its runs, timed or not, include those on the perfect crystal, and any on an element, but not those behind its hull of competing phases."]}}